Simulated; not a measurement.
{"formula": "C6H4N2O2S", "space_group": "P2_1/c", "property": "orbital make-up of the electronic states", "method": {"name": "r²SCAN+rVV10, with Löwdin's projections of the states", "program": "our DFT code", "known_error": "In our tests on 61 crystals, our DFT code and VASP agreed within 0.05 eV on a centre and 1 point on a share nine times in ten, but another choice of orbitals often changes a share by 10 to 60% of itself, and typically moves a centre by 0.1 eV, or by 0.3 for an early metal's d and 0.7 for a metal's p."}, "notes": ["Our DFT code projects the states on free atoms' orbitals, made orthogonal by Löwdin's method, and our own script averages over energy, so counts and shares are approximate.", "A shell's centre is the mean energy of the middle 80% of its filled states, over all its element's atoms, and its marks are the means around their 10% and 90% points. Its count includes its share of the bonds, so a formally empty shell has one too.", "Energies are from the valence-band top, and states are counted down to −12 eV. A shell may have gaps between its marks, so its centre is a mean and needn't be a level. Weight in a distant band can pull a mark far out, and the centre too.", "The shares of the highest filled and the lowest empty state are means over any states that are degenerate with them. Those within 0.3 eV can differ, since a flatter band nearby can outweigh that state.", "The rest of the states lies in shells that aren't named, such as most elements' outer s, or in no orbital, as between the atoms.", "The remaining notes are on the crystal's structure and ground state.", "In a crystal of molecules, the gap in r²SCAN+rVV10 was typically 35 to 45% narrower than by G₀W₀ in our tests."], "caution": "Some of these results are doubtful; see the notes after them.", "structure": {"cell": {"a": 5.084, "b": 19.935, "c": 6.837, "beta": 100.98}, "sites": [["C", "4e", 0.0244, 0.1952, 0.1086], ["C", "4e", 0.0452, 0.2337, 0.6178], ["C", "4e", 0.1071, 0.6324, 0.9482], ["C", "4e", 0.1488, 0.1257, 0.6548], ["C", "4e", 0.1682, 0.0925, 0.1585], ["C", "4e", 0.2494, 0.1915, 0.6985], ["H", "4e", 0.1933, 0.5549, 0.5073], ["H", "4e", 0.261, 0.5974, 1.0134], ["H", "4e", 0.2519, 0.0788, 0.694], ["H", "4e", 0.4445, 0.2057, 0.7797], ["O", "4e", 0.1734, 0.6983, 0.9728], ["O", "4e", 0.2413, 0.158, 0.1949], ["N", "4e", 0.0835, 0.595, 0.442], ["N", "4e", 0.1768, 0.6589, 0.4766], ["S", "4e", 0.3649, 0.0277, 0.234]], "relaxed_in": "r²SCAN+rVV10", "starting_structure": "a measured one from the Crystallography Open Database"}, "values": {"filled_shells": {"C 2p": {"electrons_per_atom": 2.4, "centre_eV": -5.56, "lower_mark_eV": -10.0, "upper_mark_eV": -1.3}, "H 1s": {"electrons_per_atom": 0.6, "centre_eV": -7.17, "lower_mark_eV": -10.5, "upper_mark_eV": -4.9}, "O 2p": {"electrons_per_atom": 4.0, "centre_eV": -6.15, "lower_mark_eV": -9.8, "upper_mark_eV": -3.1}, "N 2p": {"electrons_per_atom": 3.3, "centre_eV": -5.97, "lower_mark_eV": -11.3, "upper_mark_eV": -1.7}, "S 3p": {"electrons_per_atom": 4.3, "centre_eV": -1.91, "lower_mark_eV": -5.5, "upper_mark_eV": -0.4}}, "shares_within_0.3_eV_of_the_valence_band_top_percent": {"S 3p": 37, "C 2p": 35, "N 2p": 26, "O 2p": 1, "the rest": 1}, "shares_within_0.3_eV_of_the_conduction_band_bottom_percent": {"C 2p": 62, "N 2p": 17, "O 2p": 15, "S 3p": 2, "the rest": 4}, "shares_of_the_highest_filled_state_percent": {"S 3p": 41, "N 2p": 33, "C 2p": 24, "O 2p": 1, "the rest": 1}, "shares_of_the_lowest_empty_state_percent": {"C 2p": 63, "O 2p": 15, "N 2p": 15, "S 3p": 3, "the rest": 4}}, "ground_state": {"method": "r²SCAN+rVV10", "program": "our DFT code", "energy_above_hull_meV_per_atom": 356, "magnetic_order": "none"}, "notes_on_the_results": {"notes": ["What a shell has below the lowest energy that is counted, as in the 2s bands of N, O and F, is left out, so its count can be short. That limit may run through a band here, so the marks and centres of C 2p, H 1s and N 2p may depend on it."]}, "run_times": {"this_property": ["Our DFT code, r²SCAN+rVV10 single point with density of states (60 atoms, 60 k-points, 297-point k-mesh for the density of states): 3.4 min on 16 vCPUs (Intel Xeon)."]}}